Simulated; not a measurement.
{"material": "amorphous C₅₃H₁₉Si₁₉O₉ at 2.348 g/cm³", "family": "covalent amorphous films", "design": {"base": "C", "second": "Si", "second_percent": 19, "third": "O", "third_percent": 9, "fourth": "H", "fourth_percent": 19, "packing": 89}, "nominal_atomic_percent": {"C": 53.0, "H": 19.0, "O": 9.0, "Si": 19.0}, "method": "One cell of this glass, which learned potentials quenched from the melt and DFT then relaxed. One cell's values scatter about the glass's. Springs hindered gas molecules from forming while it was hot, and where there is Si they also hinder any O from bonding to C or H. The density is an input. So fast a quench leaves far more dangling bonds than a real film has, and the composition may really crystallise or unmix. VASP then calculated the cells in r²SCAN+rVV10 at one k-point, without spin. A learned potential proposes how the ions follow a strain or a field, and directions in which it slides are pinned. That can leave one cell's modulus a fifth too high. The moduli are Voigt's averages, an upper bound. Neighbours are counted within 0.4 Å of the sum of their covalent radii but not across four-membered rings, and their means are over the atoms other than hydrogen. The mean bond length averages each kind of bond's median, and leaves out bonds to hydrogen. The formation energy is from the elements' crystals and molecules, with no correction. The electrons' responses are plain r²SCAN's. The spectrum is of independent electrons on a finer mesh, with the empty bands raised by HSE06's shift. The index is at 633 nm, from ε∞ in a finite field, with that spectrum's dispersion.", "check_against_measurements": {"summary": "Against measurements on deposited films, at their measured densities, this method's mean error, and its root-mean-square error in a change, were: Young's modulus 15% high and 31% (9 cases, and 4 with no value); index 31% high and 76% (10 cases, and 7 with no value); dielectric constant κ 4% low and 23% (13 cases, and 1 with no value). Over amorphous materials of all sorts, they were 1% high and 2% for 50 bond lengths, and 1% high and 13% for 53 coordination numbers. The index did no better than predicting no change. No formation energy or thermal conductivity was compared.", "properties": {"Young's modulus": {"bar": "missed, with an error in a change of 31%, against a bar of 22% and 143% for predicting no change", "least_change_taken_as_resolved": "37%"}, "dielectric constant κ": {"bar": "missed, with an error in a change of 23%, against a bar of 15% and 40% for predicting no change", "least_change_taken_as_resolved": "27%"}, "mean bond length": {"bar": "missed, with an error in a change of 2.7% among films, against a bar of 2% and 22% for predicting no change", "least_change_taken_as_resolved": "4%"}, "mean coordination number": {"bar": "missed, with an error in a change of 13% (15% among films), against a bar of 10% and 69% for predicting no change", "least_change_taken_as_resolved": "17%"}}, "failed": {"refractive index": "an error in a change of 76%, against a bar of 3.5% and 18% for predicting no change"}}, "atoms_in_the_cell": {"C": 61, "H": 22, "O": 10, "Si": 22}, "density_g_per_cm3": 2.348, "youngs_modulus_gpa": 188.062, "mean_coordination": 3.387, "mean_bond_length_angstrom": 1.695, "formation_energy_ev_per_atom": -0.063, "pressure_gpa": 0.708, "bulk_modulus_gpa": 123.41, "shear_modulus_gpa": 75.465, "failures": [], "structure_from_the_learned_potential": {"cubic_cell_side_angstrom": 10.272, "positions_angstrom": {"C": [[7.959, 5.189, 0.548], [6.103, 1.457, 0.636], [4.849, 3.336, 2.96], [2.61, 0.937, 6.258], [1.947, 4.329, 7.157], [1.934, 0.432, 3.792], [9.005, 9.021, 7.243], [7.64, 3.625, 9.032], [8.014, 1.733, 7.28], [9.911, 1.295, 8.934], [9.623, 2.423, 9.791], [0.001, 2.861, 7.046], [0.896, 8.99, 9.757], [7.238, 5.436, 5.044], [10.038, 4.053, 1.084], [7.74, 5.016, 9.359], [1.711, 3.354, 9.81], [3.42, 1.479, 2.054], [10.197, 5.135, 5.947], [10.179, 8.571, 1.64], [1.634, 0.099, 7.036], [4.943, 1.988, 6.603], [2.779, 0.344, 0.129], [7.773, 6.336, 1.311], [8.541, 3.914, 1.086], [2.762, 1.007, 4.836], [4.878, 1.864, 10.229], [2.058, 8.128, 4.806], [7.129, 2.963, 7.745], [0.321, 3.25, 0.083], [3.593, 1.633, 7.014], [8.009, 6.623, 5.554], [2.011, 2.41, 8.647], [8.101, 6.472, 2.745], [1.954, 10.176, 1.285], [5.095, 1.966, 5.201], [1.278, 3.064, 7.471], [7.432, 1.734, 0.482], [9.564, 3.904, 6.229], [4.074, 2.193, 3.076], [0.971, 9.258, 0.957], [4.726, 2.3, 8.89], [3.387, 2.114, 8.289], [4.915, 4.168, 1.763], [9.738, 8.52, 2.951], [7.342, 5.389, 3.5], [3.942, 1.704, 4.42], [2.36, 0.588, 2.466], [9.545, 6.426, 5.671], [6.861, 7.355, 0.849], [5.971, 0.288, 1.552], [9.513, 1.654, 7.47], [8.615, 7.659, 3.359], [7.8, 7.924, 4.607], [6.694, 0.269, 2.859], [3.672, 1.386, 0.671], [5.668, 2.436, 7.767], [5.498, 9.377, 1.031], [1.426, 5.102, 5.979], [8.226, 2.843, 10.197], [6.222, 8.253, 1.636]], "H": [[1.553, 7.169, 4.672], [7.145, 5.731, 8.799], [1.843, 6.099, 6.022], [6.187, 5.595, 5.279], [5.892, 4.571, 1.498], [10.031, 6.9, 4.819], [4.988, 3.864, 3.9], [7.777, 0.352, 2.673], [6.862, 9.518, 8.968], [2.467, 3.328, 0.314], [4.831, 9.969, 8.735], [8.091, 1.07, 1.036], [4.609, 3.632, 0.866], [6.625, 7.346, 10.059], [3.036, 4.218, 7.117], [6.323, 5.458, 3.113], [9.145, 0.458, 9.256], [7.557, 0.859, 7.749], [0.334, 5.812, 3.19], [1.724, 8.335, 9.474], [1.805, 4.641, 5.059], [7.624, 6.827, 6.559]], "O": [[6.196, 8.721, 6.633], [2.569, 6.391, 8.933], [4.183, 6.339, 0.544], [4.823, 8.839, 3.981], [3.828, 6.53, 3.152], [2.259, 4.919, 1.898], [3.503, 8.469, 7.251], [0.767, 3.363, 3.626], [4.524, 6.871, 5.598], [5.119, 6.844, 8.27]], "Si": [[10.127, 0.04, 6.412], [4.924, 7.75, 6.915], [4.212, 9.374, 9.934], [8.107, 1.301, 5.382], [3.926, 7.126, 9.432], [0.671, 9.373, 4.252], [3.742, 5.562, 1.872], [1.409, 0.468, 8.937], [6.384, 8.739, 3.43], [10.114, 7.479, 7.209], [1.578, 5.082, 8.848], [9.666, 7.918, 10.241], [7.69, 3.812, 6.012], [9.583, 2.929, 4.36], [8.298, 9.19, 8.935], [3.788, 7.643, 4.319], [7.902, 3.62, 2.935], [9.701, 5.983, 8.992], [6.487, 1.917, 3.911], [0.782, 4.607, 2.502], [7.672, 9.2, 5.95], [1.971, 8.555, 6.644]]}}, "structure_relaxed_by_dft": {"cubic_cell_side_angstrom": 10.272, "positions_angstrom": {"C": [[7.99, 5.197, 0.547], [6.083, 1.452, 0.649], [4.747, 3.409, 2.941], [2.608, 0.936, 6.247], [1.961, 4.304, 7.118], [1.937, 0.441, 3.78], [9.039, 8.973, 7.258], [7.696, 3.623, 9.001], [8.01, 1.716, 7.3], [9.903, 1.293, 8.939], [9.583, 2.427, 9.767], [0.004, 2.846, 7.038], [0.923, 8.959, 9.739], [7.228, 5.436, 5.07], [10.015, 4.01, 1.098], [7.912, 5.059, 9.309], [1.692, 3.382, 9.789], [3.415, 1.492, 2.027], [10.21, 5.119, 5.953], [10.187, 8.569, 1.636], [1.626, 0.083, 7.03], [4.949, 2.0, 6.586], [2.794, 0.332, 0.109], [7.791, 6.326, 1.314], [8.508, 3.899, 1.097], [2.745, 1.02, 4.827], [4.87, 1.889, 10.215], [2.055, 8.12, 4.829], [7.143, 2.974, 7.703], [0.3, 3.257, 0.077], [3.59, 1.634, 7.002], [8.008, 6.626, 5.571], [2.004, 2.404, 8.637], [8.095, 6.47, 2.761], [1.968, 10.168, 1.271], [5.104, 1.938, 5.165], [1.292, 3.031, 7.435], [7.402, 1.732, 0.491], [9.561, 3.958, 6.334], [4.053, 2.235, 3.058], [0.991, 9.239, 0.961], [4.733, 2.305, 8.88], [3.388, 2.123, 8.288], [4.88, 4.216, 1.74], [9.747, 8.516, 2.949], [7.298, 5.41, 3.523], [3.945, 1.721, 4.409], [2.362, 0.604, 2.444], [9.556, 6.428, 5.665], [6.868, 7.35, 0.858], [5.955, 0.266, 1.555], [9.504, 1.632, 7.478], [8.62, 7.645, 3.361], [7.81, 7.919, 4.619], [6.693, 0.257, 2.875], [3.66, 1.412, 0.65], [5.677, 2.455, 7.727], [5.473, 9.358, 1.051], [1.447, 5.081, 5.939], [8.183, 2.837, 10.195], [6.207, 8.227, 1.657]], "H": [[1.551, 7.158, 4.707], [7.237, 5.734, 8.77], [1.875, 6.075, 6.006], [6.178, 5.601, 5.329], [5.867, 4.643, 1.544], [10.0, 6.836, 4.755], [4.958, 3.922, 3.876], [7.785, 0.292, 2.714], [6.927, 9.586, 9.03], [2.451, 3.351, 0.297], [4.898, 9.954, 8.73], [8.072, 1.081, 1.056], [4.592, 3.7, 0.825], [6.611, 7.318, 10.071], [3.052, 4.196, 7.062], [6.262, 5.533, 3.179], [9.157, 0.431, 9.316], [7.541, 0.866, 7.81], [0.28, 5.827, 3.168], [1.74, 8.307, 9.42], [1.817, 4.641, 5.004], [7.635, 6.825, 6.587]], "O": [[6.212, 8.765, 6.639], [2.618, 6.363, 8.85], [4.064, 6.427, 0.586], [4.806, 8.827, 4.004], [3.802, 6.498, 3.209], [2.22, 4.911, 1.923], [3.529, 8.5, 7.269], [0.682, 3.36, 3.637], [4.533, 6.878, 5.637], [5.16, 6.881, 8.303]], "Si": [[10.121, 0.029, 6.414], [4.954, 7.775, 6.933], [4.223, 9.381, 9.916], [8.142, 1.225, 5.442], [3.923, 7.145, 9.424], [0.688, 9.362, 4.24], [3.69, 5.588, 1.893], [1.413, 0.444, 8.931], [6.368, 8.734, 3.453], [10.146, 7.46, 7.177], [1.611, 5.071, 8.797], [9.681, 7.925, 10.238], [7.732, 3.824, 5.988], [9.486, 2.858, 4.292], [8.352, 9.206, 8.931], [3.772, 7.633, 4.354], [7.815, 3.629, 2.938], [9.756, 5.998, 8.993], [6.57, 1.856, 3.957], [0.741, 4.597, 2.517], [7.725, 9.167, 5.974], [1.992, 8.557, 6.655]]}}, "run_times": ["melt and quenches on learned NEPs in LAMMPS, and an anneal on PET-MAD-S 1.6, 6 runs (115 to 117 atoms): 3,484 to 8,275 s each on 4 vCPUs (AMD EPYC, Intel Xeon).", "r²SCAN+rVV10 relaxation in VASP, 4 runs (115 to 117 atoms): 325 to 1,298 s each on 16 vCPUs (AMD EPYC, Intel Xeon).", "r²SCAN response to a field in VASP (115 atoms): 1,921 s on 16 vCPUs (AMD EPYC).", "a step, with no result: 5,799 s on 16 vCPUs (AMD EPYC).", "r²SCAN+rVV10 force constants in VASP (115 atoms): 992 s on 16 vCPUs (AMD EPYC).", "r²SCAN+rVV10 elastic constants in VASP, 4 runs (115 to 117 atoms): 648 to 1,112 s each on 16 vCPUs (AMD EPYC, Intel Xeon).", "HSE06 levels in VASP, 2 runs (115 to 117 atoms): 166 to 167 s each on 16 vCPUs (AMD EPYC, Intel Xeon).", "r²SCAN optical spectrum in VASP, 2 runs (115 to 117 atoms): 472 to 477 s each on 16 vCPUs (AMD EPYC, Intel Xeon).", "r²SCAN response to a field in VASP, with no result: 86 s on 16 vCPUs (AMD EPYC)."]}